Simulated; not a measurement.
{"formula": "CsIn(HPO4)2", "space_group": "P-1", "property": "electronic permittivity and Born charges", "method": {"name": "HSE06 perturbation theory, with the ions held, on the structure from r²SCAN", "program": "dft", "known_error": "In our tests of HSE06 on 19 crystals without moments, the electronic permittivity was typically 2% from the measured one, and at worst 35% too low, but no tested crystal was molecular or hydrogen-bonded."}, "notes": ["The indices and the reflectance, at normal incidence, hold well below the gap and above the vibrations, and the polarisability is by Clausius and Mossotti's relation. A single permittivity is a mean over directions, and the single index and the reflectance follow from the mean electronic permittivity. The principal indices are listed lowest first, and the birefringence is their spread.", "Tensors have x along a and y in the plane of a and b, and a Born tensor is that of the atom at its site's listed position, with a row for each direction of the field. An element's sites are numbered in the structure's order.", "The structure's stability wasn't tested in HSE06.", "The remaining notes are on the crystal's structure and ground state.", "The gap in r²SCAN is typically 20 to 30% too narrow, by our tests."], "structure": {"cell": {"a": 7.411, "b": 9.13, "c": 9.836, "alpha": 65.46, "beta": 70.35, "gamma": 69.65}, "sites": [["Cs", "1a", 0, 0, 0], ["Cs", "2i", 0.1313, 0.1674, 0.5301], ["In", "1h", 0.5, 0.5, 0.5], ["In", "2i", 0.2982, 0.2834, 0.0501], ["H", "2i", 0.1155, 0.7299, 0.7438], ["H", "2i", 0.2292, 0.5443, 0.2814], ["H", "2i", 0.4339, 0.958, 0.7728], ["P", "2i", 0.0453, 0.4479, 0.7752], ["P", "2i", 0.409, 0.8796, 0.2331], ["P", "2i", 0.4092, 0.6546, 0.7833], ["O", "2i", 0.0559, 0.3772, 0.2144], ["O", "2i", 0.0974, 0.3195, 0.9238], ["O", "2i", 0.1034, 0.6194, 0.2549], ["O", "2i", 0.223, 0.7843, 0.7192], ["O", "2i", 0.2183, 0.4593, 0.6373], ["O", "2i", 0.2453, 0.0418, 0.2113], ["O", "2i", 0.3361, 0.5271, 0.9306], ["O", "2i", 0.3466, 0.748, 0.3854], ["O", "2i", 0.4039, 0.0784, 0.7574], ["O", "2i", 0.4471, 0.419, 0.3399], ["O", "2i", 0.4616, 0.8209, 0.0978], ["O", "2i", 0.4923, 0.2367, 0.1946]], "relaxed_in": "r²SCAN", "starting_structure": "a calculated one from the Open Quantum Materials Database"}, "values": {"electronic_permittivity": 2.56, "refractive_index": 1.6, "principal_refractive_indices": [1.591, 1.596, 1.616], "birefringence": 0.025, "reflectance_below_the_gap": 0.053, "electronic_polarisability_Å3_per_formula_unit": 15.1, "electronic_permittivity_tensor": [[2.55, 0.01, 0], [0.01, 2.6, -0.03], [0, -0.03, 2.54]], "born_charges_e": [{"site": "Cs1", "mean": 1.38, "tensor": [[1.51, 0.2, -0.08], [0.15, 1.51, -0.13], [-0.06, -0.17, 1.11]]}, {"site": "Cs2", "mean": 1.37, "tensor": [[1.33, -0.02, 0.05], [-0.02, 1.31, -0.03], [0.01, -0.02, 1.48]]}, {"site": "In1", "mean": 3.6, "tensor": [[3.33, 0.11, -0.14], [-0.1, 3.4, 0.12], [-0.03, -0.2, 4.07]]}, {"site": "In2", "mean": 3.46, "tensor": [[3.23, -0.11, 0.14], [-0.09, 3.63, 0.08], [0.08, -0.04, 3.5]]}, {"site": "H1", "mean": 0.7, "tensor": [[1.22, 0.38, -0.21], [0.3, 0.5, -0.06], [-0.11, -0.02, 0.39]]}, {"site": "H2", "mean": 0.73, "tensor": [[1.26, -0.51, 0.25], [-0.32, 0.55, -0.08], [0.17, -0.09, 0.38]]}, {"site": "H3", "mean": 0.75, "tensor": [[0.36, 0.34, -0.05], [0.12, 1.56, -0.18], [0, -0.14, 0.34]]}, {"site": "P1", "mean": 3.46, "tensor": [[3.43, -0.34, 0], [-0.15, 3.42, -0.12], [-0.12, 0.16, 3.53]]}, {"site": "P2", "mean": 3.45, "tensor": [[2.9, 0.02, -0.05], [0.26, 3.9, -0.19], [0.08, -0.27, 3.55]]}, {"site": "P3", "mean": 3.48, "tensor": [[3.59, 0.35, -0.23], [0.31, 3.46, 0.01], [-0.15, 0.41, 3.38]]}, {"site": "O1", "mean": -1.8, "tensor": [[-1.54, 0.27, 0.21], [0.2, -2.43, -0.2], [0.15, -0.37, -1.42]]}, {"site": "O2", "mean": -1.66, "tensor": [[-1.58, 0.19, -0.6], [0.14, -1.4, 0.44], [-0.45, 0.41, -2.0]]}, {"site": "O3", "mean": -1.46, "tensor": [[-2.25, -0.09, -0.32], [-0.09, -1.17, -0.04], [-0.26, -0.08, -0.96]]}, {"site": "O4", "mean": -1.43, "tensor": [[-1.97, 0.26, -0.13], [0.19, -1.31, 0.22], [-0.19, 0.18, -0.99]]}, {"site": "O5", "mean": -1.72, "tensor": [[-1.89, 0.26, 0.83], [0.24, -1.21, -0.25], [0.78, -0.26, -2.08]]}, {"site": "O6", "mean": -1.74, "tensor": [[-1.37, 0.35, -0.04], [0.31, -2.46, 0.41], [-0.06, 0.48, -1.39]]}, {"site": "O7", "mean": -1.63, "tensor": [[-1.31, -0.36, 0.46], [-0.36, -1.58, 0.69], [0.36, 0.55, -2.0]]}, {"site": "O8", "mean": -1.72, "tensor": [[-1.16, 0.02, 0.15], [0.02, -1.77, 0.81], [0.15, 0.75, -2.22]]}, {"site": "O9", "mean": -1.47, "tensor": [[-1.84, -0.47, -0.04], [-0.49, -1.65, 0.1], [-0.07, 0.1, -0.92]]}, {"site": "O10", "mean": -1.78, "tensor": [[-1.63, 0.09, -0.08], [0.11, -1.78, -0.7], [0.02, -0.71, -1.92]]}, {"site": "O11", "mean": -1.66, "tensor": [[-1.09, 0.08, 0.05], [0.06, -1.87, -0.79], [-0.01, -0.67, -2.0]]}, {"site": "O12", "mean": -1.84, "tensor": [[-2.1, -0.86, -0.29], [-0.74, -2.17, -0.1], [-0.36, -0.18, -1.24]]}]}, "ground_state": {"method": "r²SCAN", "program": "dft", "energy_above_hull_meV_per_atom": 0, "magnetic_order": "none"}, "run_times": {"this_property": ["HSE06 single point (42 atoms, 8 k-points): 37 s on 16 vCPUs (Intel Xeon).", "HSE06 DFPT permittivity and Born charges with their ground state (42 atoms, 8 k-points, further k-points of its own for the field's response): 3.1 min on 32 vCPUs (Intel Xeon).", "Together these used 1.8 vCPU-hours."]}}